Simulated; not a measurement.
{"material": "amorphous Ge₀.₇Hf₀.₃O₁.₇₁N₀.₁₉ on InP", "family": "amorphous insulators on silicon, germanium and other cubic channels", "design": {"channel": "InP", "host": "Ge", "guest": "Hf", "share": 0.3, "nitrogen": 0.1}, "what": "one periodic stack of amorphous Ge₀.₇Hf₀.₃O₁.₇₁N₀.₁₉ and InP(001), with two interfaces", "formula": "Hf16In48Ge37N12O100P40", "method": "A stack is periodic, with two abrupt interfaces on InP(001), and has no native oxide, interlayer, hydrogen or fixed charge. Both of the channel's faces end in In. The insulator has just enough extra anions to take the electrons of the faces' cut bonds. The insulator was melted and quenched between the faces by the learned potential PET-MAD, with every mass set to 25 u, under restraints that keep the channel whole, its back bonds free of anions, the anions apart and the film unpolarised. Then r²SCAN relaxed it for up to about eight steps at one k-point, with the channel's inner planes held, and lined up the two sides by the potentials at their atoms. The insulator's edges are medians over 6 cells of the glass alone, which PET-MAD quenched and r²SCAN relaxed. They are from PBE0 with 1/ε∞ of exact exchange, in one snapshot of PET-MAD's zero-point and 300 K vibrations. The channel's edges are HSE06's at r²SCAN's lattice, with the valence edge raised as spin–orbit coupling raises r²SCAN's. The code is our DFT code, but for the channel's lattice and spin–orbit shift and the glass's ε∞, which are VASP's.", "check_against_measurements": {"summary": "This method failed its check, against internal photoemission from one group on 12 channels and photoemission from seven groups on silicon. Between channels, a change in the insulator's conduction edge over the channel's valence edge was 0.68 eV off (root mean square), where 0.5 was allowed and predicting no change gives 0.70. A change of insulator was 0.69 eV off for electrons, against 0.64, and 0.87 for holes, against 0.92. Without silica, both were about twice as far off as predicting no change. Against internal photoemission, the conduction edges of insulators other than silica lay 0.5 eV too low on silicon, on average, and 0.5 eV too high on germanium. Barriers for holes were 0.7 eV too high on average, and Al₂O₃'s and HfO₂'s on silicon 0.9 to 2.3 eV too high. Nine of the alloy channels weren't compared, SiGe among them. The channel's gap, which the barrier for electrons subtracts, is unchecked, as are the density, the permittivity and the bonds.", "properties": {}}, "caveats": ["The potential feels no long-range field, and it sets where the ions near the interface end up, and so the interface's dipole. Melting eight pairs again in r²SCAN moved their mean barriers by up to 0.7 eV, and the standard errors leave that out.", "A stack has a gap if r²SCAN gives it over 0.3 eV at its one k-point. The others are averaged in, and the mean is unsound if they are the majority.", "By our own rule, a cell is partly crystallised if its cations' strongest Bragg peak is over half a perfect crystal's. Glassy ones have 0.15 to 0.4 of it, and some lie between.", "The hybrid's gaps of these glasses can miss those of real films by about 2 eV either way. Silica's is 9.9 eV against a measured 8.9 (Afanas'ev and Stesmans, 2000)."], "this_stack": {"electron_barrier_ev": 1.56, "hole_barrier_ev": 2.541, "r2scan_gap_at_one_k_point_ev": 1.437}, "mean_of_all_stacks": {"electron_barrier_ev": 1.763, "hole_barrier_ev": 2.338, "percent_with_a_gap": 60.0}, "partly_crystallised": false, "strongest_bragg_peak_of_the_cations": 0.17, "mean_atom_of_the_channel_faces": {"bonds_to_insulator_anions": 2.625, "bonds_to_insulator_cations": 0.125, "bonds_along_the_face": 0.0, "share_with_under_four_bonds": 0.0}, "largest_force_left_ev_angstrom": 0.11, "quench_ps": 14.7, "structure_from_learned_potential": {"lattice_angstrom": [[11.81, 0.0, 0.0], [0.0, 11.81, 0.0], [0.0, 0.0, 33.712]], "sites_fractional": [["In", 0.0116, 0.0004, 0.4446], ["In", 0.2393, 0.2344, 0.4472], ["In", 0.0054, 0.5321, 0.4433], ["In", 0.2777, 0.7501, 0.4376], ["In", 0.4907, 0.9937, 0.4339], ["In", 0.7826, 0.2772, 0.4368], ["In", 0.5469, 0.5252, 0.4386], ["In", 0.7557, 0.7587, 0.4358], ["P", 0.1291, 0.3828, 0.4035], ["P", 0.3677, 0.1306, 0.3951], ["P", 0.1331, 0.8721, 0.398], ["P", 0.3926, 0.6201, 0.3939], ["P", 0.6333, 0.3762, 0.3946], ["P", 0.8871, 0.1253, 0.398], ["P", 0.6221, 0.869, 0.3906], ["P", 0.8792, 0.6312, 0.3913], ["In", 0.0072, 0.2563, 0.3534], ["In", 0.2501, 0.9995, 0.3514], ["In", 0.0057, 0.757, 0.3507], ["In", 0.2514, 0.4989, 0.3533], ["In", 0.4986, 0.2506, 0.3515], ["In", 0.7521, 0.0031, 0.3527], ["In", 0.5005, 0.7486, 0.3479], ["In", 0.755, 0.5037, 0.3495], ["P", 0.125, 0.125, 0.3065], ["P", 0.375, 0.375, 0.3065], ["P", 0.125, 0.625, 0.3065], ["P", 0.375, 0.875, 0.3065], ["P", 0.625, 0.125, 0.3065], ["P", 0.875, 0.375, 0.3065], ["P", 0.625, 0.625, 0.3065], ["P", 0.875, 0.875, 0.3065], ["In", 0.0, 0.0, 0.2627], ["In", 0.25, 0.25, 0.2627], ["In", 0.0, 0.5, 0.2627], ["In", 0.25, 0.75, 0.2627], ["In", 0.5, 0.0, 0.2627], ["In", 0.75, 0.25, 0.2627], ["In", 0.5, 0.5, 0.2627], ["In", 0.75, 0.75, 0.2627], ["P", 0.125, 0.375, 0.2189], ["P", 0.375, 0.125, 0.2189], ["P", 0.125, 0.875, 0.2189], ["P", 0.375, 0.625, 0.2189], ["P", 0.625, 0.375, 0.2189], ["P", 0.875, 0.125, 0.2189], ["P", 0.625, 0.875, 0.2189], ["P", 0.875, 0.625, 0.2189], ["In", 0.0, 0.25, 0.1752], ["In", 0.25, 0.0, 0.1752], ["In", 0.0, 0.75, 0.1752], ["In", 0.25, 0.5, 0.1752], ["In", 0.5, 0.25, 0.1752], ["In", 0.75, 0.0, 0.1752], ["In", 0.5, 0.75, 0.1752], ["In", 0.75, 0.5, 0.1752], ["P", 0.125, 0.125, 0.1314], ["P", 0.375, 0.375, 0.1314], ["P", 0.125, 0.625, 0.1314], ["P", 0.375, 0.875, 0.1314], ["P", 0.625, 0.125, 0.1314], ["P", 0.875, 0.375, 0.1314], ["P", 0.625, 0.625, 0.1314], ["P", 0.875, 0.875, 0.1314], ["In", 0.9975, 0.0045, 0.0877], ["In", 0.2511, 0.2525, 0.0886], ["In", 0.9989, 0.5037, 0.0868], ["In", 0.2469, 0.7506, 0.0884], ["In", 0.4999, 0.0035, 0.0894], ["In", 0.7514, 0.2501, 0.0869], ["In", 0.5021, 0.4996, 0.0854], ["In", 0.7504, 0.7469, 0.0887], ["P", 0.1355, 0.3843, 0.0461], ["P", 0.3903, 0.1385, 0.0455], ["P", 0.1152, 0.8692, 0.0441], ["P", 0.3656, 0.625, 0.044], ["P", 0.6307, 0.3699, 0.0403], ["P", 0.8823, 0.1371, 0.0415], ["P", 0.6263, 0.8788, 0.0485], ["P", 0.8706, 0.6267, 0.0423], ["In", 0.0141, 0.2723, 0.9979], ["In", 0.2349, 0.0232, 0.0169], ["In", 0.9617, 0.7739, 0.995], ["In", 0.272, 0.472, 0.9944], ["In", 0.4982, 0.2613, 0.991], ["In", 0.7836, 0.9725, 0.0075], ["In", 0.4893, 0.7614, 0.0073], ["In", 0.7549, 0.4947, 0.9954], ["O", 0.2281, 0.367, 0.83], ["Hf", 0.4877, 0.5335, 0.9367], ["O", 0.8449, 0.1689, 0.7894], ["N", 0.0183, 0.9107, 0.6701], ["O", 0.6679, 0.0207, 0.4502], ["O", 0.2723, 0.6953, 0.8409], ["O", 0.4506, 0.6385, 0.7956], ["O", 0.5317, 0.2717, 0.5451], ["O", 0.7856, 0.248, 0.7109], ["O", 0.1083, 0.138, 0.4747], ["O", 0.1353, 0.7549, 0.6178], ["Ge", 0.936, 0.2309, 0.8927], ["Ge", 0.0999, 0.5633, 0.6959], ["Hf", 0.8596, 0.6976, 0.8796], ["O", 0.3672, 0.8873, 0.4622], ["Ge", 0.7181, 0.3836, 0.903], ["Ge", 0.1372, 0.8252, 0.5723], ["Ge", 0.0118, 0.7776, 0.6453], ["Ge", 0.6122, 0.9407, 0.5622], ["Ge", 0.5575, 0.6294, 0.7604], ["N", 0.2405, 0.5112, 0.6769], ["O", 0.8058, 0.5062, 0.7044], ["Ge", 0.011, 0.5189, 0.9499], ["Hf", 0.1776, 0.1352, 0.9299], ["O", 0.2078, 0.6116, 0.4744], ["O", 0.8379, 0.395, 0.5459], ["Hf", 0.6718, 0.1098, 0.9136], ["Ge", 0.7755, 0.2729, 0.7609], ["O", 0.8224, 0.824, 0.5316], ["Ge", 0.937, 0.9762, 0.9225], ["Ge", 0.2812, 0.0365, 0.6868], ["O", 0.79, 0.7445, 0.6892], ["O", 0.9102, 0.5952, 0.9225], ["O", 0.0845, 0.657, 0.9664], ["O", 0.1501, 0.1558, 0.988], ["O", 0.395, 0.0076, 0.8862], ["O", 0.2447, 0.0879, 0.7349], ["Ge", 0.3156, 0.5659, 0.5063], ["O", 0.8649, 0.3598, 0.8958], ["O", 0.9194, 0.4293, 0.9787], ["Hf", 0.7971, 0.5183, 0.5045], ["N", 0.9915, 0.6428, 0.671], ["O", 0.6788, 0.1687, 0.8586], ["O", 0.9601, 0.2321, 0.6454], ["O", 0.5352, 0.0417, 0.8126], ["O", 0.2206, 0.6743, 0.7239], ["O", 0.8629, 0.4236, 0.4608], ["O", 0.6704, 0.4899, 0.9367], ["Hf", 0.114, 0.0858, 0.5335], ["O", 0.1557, 0.1041, 0.6662], ["O", 0.5639, 0.8414, 0.5197], ["O", 0.2189, 0.2281, 0.5497], ["O", 0.7216, 0.2155, 0.4908], ["O", 0.2979, 0.4699, 0.7582], ["Ge", 0.2465, 0.359, 0.6642], ["O", 0.13, 0.5938, 0.8907], ["O", 0.2712, 0.8094, 0.5534], ["O", 0.0977, 0.9679, 0.5838], ["N", 0.0396, 0.4823, 0.735], ["O", 0.4923, 0.0663, 0.496], ["Ge", 0.504, 0.9595, 0.8537], ["O", 0.703, 0.7166, 0.8937], ["O", 0.8662, 0.8623, 0.9018], ["O", 0.3541, 0.2601, 0.4902], ["O", 0.9942, 0.0111, 0.8131], ["N", 0.4291, 0.4139, 0.9733], ["O", 0.8571, 0.106, 0.9083], ["O", 0.4639, 0.2536, 0.8365], ["O", 0.0262, 0.9496, 0.5052], ["O", 0.3346, 0.8371, 0.7707], ["Ge", 0.0814, 0.8942, 0.8058], ["O", 0.4724, 0.8214, 0.8422], ["Hf", 0.1561, 0.4107, 0.7795], ["Ge", 0.1999, 0.6662, 0.9294], ["N", 0.0789, 0.0023, 0.9042], ["Hf", 0.3891, 0.1672, 0.5371], ["Ge", 0.7894, 0.7597, 0.74], ["N", 0.3171, 0.4724, 0.5506], ["O", 0.7833, 0.7936, 0.9789], ["O", 0.6038, 0.1971, 0.6479], ["O", 0.0478, 0.7498, 0.5401], ["O", 0.1756, 0.3501, 0.6184], ["N", 0.0934, 0.8642, 0.7538], ["Ge", 0.8342, 0.6118, 0.6695], ["Hf", 0.3832, 0.894, 0.523], ["O", 0.7917, 0.2466, 0.5971], ["O", 0.0855, 0.2352, 0.7723], ["O", 0.0645, 0.4022, 0.5548], ["O", 0.2842, 0.2377, 0.9057], ["Ge", 0.3761, 0.7554, 0.8112], ["O", 0.9968, 0.0832, 0.7283], ["O", 0.8969, 0.7753, 0.612], ["O", 0.2942, 0.0215, 0.9565], ["Ge", 0.9818, 0.9324, 0.7207], ["O", 0.6384, 0.4188, 0.5869], ["Hf", 0.9531, 0.3241, 0.592], ["Ge", 0.7923, 0.7612, 0.5773], ["Ge", 0.9502, 0.8037, 0.5048], ["O", 0.4385, 0.491, 0.4866], ["O", 0.3914, 0.1977, 0.5973], ["N", 0.6585, 0.6414, 0.4738], ["Ge", 0.205, 0.3722, 0.5652], ["O", 0.8197, 0.59, 0.8382], ["Ge", 0.9855, 0.1555, 0.8015], ["Hf", 0.7019, 0.2768, 0.5482], ["O", 0.4684, 0.9723, 0.5697], ["O", 0.8727, 0.6551, 0.7635], ["O", 0.2165, 0.8089, 0.917], ["N", 0.8363, 0.4063, 0.7822], ["O", 0.7838, 0.6137, 0.5603], ["Ge", 0.7398, 0.4847, 0.8154], ["O", 0.8434, 0.048, 0.644], ["O", 0.2056, 0.9268, 0.835], ["O", 0.6462, 0.7491, 0.7565], ["Ge", 0.4299, 0.0026, 0.9371], ["O", 0.0924, 0.5481, 0.8085], ["Ge", 0.8937, 0.5122, 0.7467], ["Ge", 0.2307, 0.8231, 0.7341], ["O", 0.4117, 0.0747, 0.6694], ["Ge", 0.7533, 0.5069, 0.5983], ["Hf", 0.3522, 0.3389, 0.8655], ["O", 0.9016, 0.8449, 0.4563], ["Ge", 0.329, 0.5595, 0.7188], ["O", 0.6124, 0.9522, 0.89], ["O", 0.4929, 0.8816, 0.9573], ["O", 0.8565, 0.8924, 0.7473], ["N", 0.6926, 0.0624, 0.5465], ["O", 0.569, 0.6794, 0.9604], ["O", 0.7126, 0.9915, 0.9532], ["O", 0.5156, 0.1241, 0.9464], ["O", 0.4714, 0.6016, 0.7173], ["Hf", 0.0057, 0.0696, 0.63], ["O", 0.136, 0.443, 0.952], ["O", 0.2788, 0.8879, 0.691], ["Hf", 0.7759, 0.1942, 0.6544], ["O", 0.3239, 0.6146, 0.9493], ["O", 0.0059, 0.1586, 0.5742], ["O", 0.4018, 0.7003, 0.503], ["O", 0.1678, 0.3035, 0.7062], ["O", 0.6709, 0.8345, 0.5927], ["Hf", 0.5066, 0.4443, 0.5422], ["Ge", 0.6486, 0.0801, 0.496], ["O", 0.6346, 0.2508, 0.7774], ["Ge", 0.4571, 0.1978, 0.6427], ["O", 0.9227, 0.6372, 0.4887], ["O", 0.3869, 0.3133, 0.6683], ["O", 0.6763, 0.2703, 0.9335], ["O", 0.2777, 0.03, 0.5278], ["O", 0.8754, 0.4563, 0.6222], ["Ge", 0.1224, 0.1667, 0.7211], ["Ge", 0.5835, 0.1838, 0.8195], ["O", 0.7239, 0.611, 0.6343], ["O", 0.6353, 0.5183, 0.78], ["O", 0.6692, 0.4133, 0.855], ["O", 0.4334, 0.4733, 0.8867], ["Ge", 0.1321, 0.6486, 0.8414], ["O", 0.6498, 0.4281, 0.5082], ["O", 0.9498, 0.9515, 0.9742], ["Hf", 0.6652, 0.8206, 0.9365], ["N", 0.0412, 0.7813, 0.847], ["Ge", 0.5563, 0.6921, 0.5111], ["Ge", 0.1403, 0.8815, 0.8799], ["O", 0.5498, 0.6072, 0.553], ["O", 0.0099, 0.2201, 0.8488], ["O", 0.0306, 0.232, 0.9325]]}, "structure_after_r2scan": {"lattice_angstrom": [[11.81, 0.0, 0.0], [0.0, 11.81, 0.0], [0.0, 0.0, 33.712]], "sites_fractional": [["In", 1.0, 0.0035, 0.4427], ["In", 0.2327, 0.2283, 0.4447], ["In", 0.9753, 0.5019, 0.4355], ["In", 0.2666, 0.7445, 0.4384], ["In", 0.4834, 0.9887, 0.4324], ["In", 0.7538, 0.2453, 0.437], ["In", 0.5289, 0.516, 0.4372], ["In", 0.7684, 0.7284, 0.4394], ["P", 0.1244, 0.3758, 0.4013], ["P", 0.3616, 0.125, 0.3937], ["P", 0.1247, 0.8696, 0.3989], ["P", 0.3848, 0.6205, 0.393], ["P", 0.6213, 0.3662, 0.3947], ["P", 0.8795, 0.1205, 0.395], ["P", 0.626, 0.8593, 0.3962], ["P", 0.8722, 0.6221, 0.3851], ["In", 0.003, 0.252, 0.3525], ["In", 0.2442, 0.9935, 0.3512], ["In", 0.0035, 0.7547, 0.35], ["In", 0.2487, 0.497, 0.3527], ["In", 0.4925, 0.2449, 0.3507], ["In", 0.7445, 0.9934, 0.3533], ["In", 0.5024, 0.7499, 0.3495], ["In", 0.742, 0.4916, 0.3487], ["P", 0.125, 0.125, 0.3065], ["P", 0.375, 0.375, 0.3065], ["P", 0.125, 0.625, 0.3065], ["P", 0.375, 0.875, 0.3065], ["P", 0.625, 0.125, 0.3065], ["P", 0.875, 0.375, 0.3065], ["P", 0.625, 0.625, 0.3065], ["P", 0.875, 0.875, 0.3065], ["In", 0.0, 0.0, 0.2627], ["In", 0.25, 0.25, 0.2627], ["In", 0.0, 0.5, 0.2627], ["In", 0.25, 0.75, 0.2627], ["In", 0.5, 0.0, 0.2627], ["In", 0.75, 0.25, 0.2627], ["In", 0.5, 0.5, 0.2627], ["In", 0.75, 0.75, 0.2627], ["P", 0.125, 0.375, 0.2189], ["P", 0.375, 0.125, 0.2189], ["P", 0.125, 0.875, 0.2189], ["P", 0.375, 0.625, 0.2189], ["P", 0.625, 0.375, 0.2189], ["P", 0.875, 0.125, 0.2189], ["P", 0.625, 0.875, 0.2189], ["P", 0.875, 0.625, 0.2189], ["In", 0.0, 0.25, 0.1752], ["In", 0.25, 0.0, 0.1752], ["In", 0.0, 0.75, 0.1752], ["In", 0.25, 0.5, 0.1752], ["In", 0.5, 0.25, 0.1752], ["In", 0.75, 0.0, 0.1752], ["In", 0.5, 0.75, 0.1752], ["In", 0.75, 0.5, 0.1752], ["P", 0.125, 0.125, 0.1314], ["P", 0.375, 0.375, 0.1314], ["P", 0.125, 0.625, 0.1314], ["P", 0.375, 0.875, 0.1314], ["P", 0.625, 0.125, 0.1314], ["P", 0.875, 0.375, 0.1314], ["P", 0.625, 0.625, 0.1314], ["P", 0.875, 0.875, 0.1314], ["In", 0.9948, 0.0055, 0.0866], ["In", 0.2525, 0.2507, 0.0885], ["In", 0.9989, 0.5032, 0.0879], ["In", 0.2438, 0.7524, 0.0881], ["In", 0.502, 0.0007, 0.0887], ["In", 0.7467, 0.2584, 0.0847], ["In", 0.503, 0.4961, 0.0845], ["In", 0.7504, 0.7483, 0.0896], ["P", 0.1291, 0.3792, 0.0457], ["P", 0.3908, 0.1363, 0.0443], ["P", 0.1092, 0.8659, 0.0424], ["P", 0.3576, 0.6172, 0.0443], ["P", 0.6327, 0.3822, 0.0349], ["P", 0.8833, 0.1467, 0.0387], ["P", 0.6268, 0.8718, 0.0449], ["P", 0.8656, 0.621, 0.045], ["In", 0.0147, 0.2845, 0.9908], ["In", 0.2289, 0.0244, 0.0183], ["In", 0.9528, 0.7567, 0.9957], ["In", 0.2655, 0.4612, 0.9944], ["In", 0.5026, 0.2541, 0.989], ["In", 0.7737, 0.9895, 0.0075], ["In", 0.4836, 0.7468, 0.0071], ["In", 0.738, 0.5398, 0.9861], ["O", 0.2164, 0.3382, 0.8278], ["Hf", 0.4733, 0.5146, 0.9339], ["O", 0.8272, 0.139, 0.7857], ["N", 0.0097, 0.8883, 0.667], ["O", 0.6497, 0.0626, 0.4464], ["O", 0.2329, 0.6681, 0.8136], ["O", 0.4567, 0.629, 0.7971], ["O", 0.5135, 0.2627, 0.5485], ["O", 0.7617, 0.2207, 0.709], ["O", 0.1066, 0.1292, 0.4727], ["O", 0.1267, 0.7394, 0.6115], ["Ge", 0.9186, 0.2056, 0.8909], ["Ge", 0.0924, 0.5417, 0.694], ["Hf", 0.8395, 0.6794, 0.872], ["O", 0.3605, 0.8821, 0.4606], ["Ge", 0.6967, 0.358, 0.8996], ["Ge", 0.1236, 0.8168, 0.5677], ["Ge", 0.0054, 0.7561, 0.6413], ["Ge", 0.6028, 0.9191, 0.5621], ["Ge", 0.5473, 0.606, 0.7575], ["N", 0.231, 0.4825, 0.676], ["O", 0.7946, 0.4817, 0.6989], ["Ge", 0.9986, 0.5114, 0.9434], ["Hf", 0.1652, 0.1116, 0.9297], ["O", 0.2028, 0.6062, 0.4737], ["O", 0.82, 0.3898, 0.5497], ["Hf", 0.6551, 0.0796, 0.9125], ["Ge", 0.7557, 0.2453, 0.759], ["O", 0.7962, 0.8172, 0.5351], ["Ge", 0.9162, 0.9505, 0.9214], ["Ge", 0.2679, 0.0098, 0.6844], ["O", 0.7909, 0.7132, 0.6824], ["O", 0.9236, 0.5707, 0.9037], ["O", 0.0717, 0.648, 0.9579], ["O", 0.142, 0.1509, 0.9861], ["O", 0.3758, 0.9933, 0.8879], ["O", 0.2314, 0.0588, 0.7329], ["Ge", 0.3068, 0.5634, 0.5067], ["O", 0.8434, 0.3311, 0.8949], ["O", 0.8972, 0.4449, 0.9735], ["Hf", 0.78, 0.498, 0.4996], ["N", 0.9904, 0.6181, 0.6652], ["O", 0.6626, 0.1361, 0.8574], ["O", 0.948, 0.2104, 0.6479], ["O", 0.5093, 0.0156, 0.8122], ["O", 0.2078, 0.65, 0.7197], ["O", 0.8433, 0.3916, 0.4581], ["O", 0.6509, 0.4711, 0.9297], ["Hf", 0.1064, 0.0874, 0.5331], ["O", 0.1457, 0.0832, 0.6642], ["O", 0.5619, 0.8323, 0.5162], ["O", 0.2062, 0.2302, 0.5454], ["O", 0.7193, 0.2067, 0.4967], ["O", 0.2767, 0.4509, 0.7589], ["Ge", 0.2325, 0.3313, 0.6633], ["O", 0.1567, 0.5689, 0.8853], ["O", 0.2541, 0.7975, 0.5467], ["O", 0.0867, 0.9598, 0.5805], ["N", 0.0277, 0.4596, 0.7322], ["O", 0.4798, 0.0528, 0.4973], ["Ge", 0.4766, 0.9371, 0.8543], ["O", 0.6811, 0.6957, 0.8882], ["O", 0.8436, 0.8419, 0.8979], ["O", 0.3504, 0.254, 0.4868], ["O", 0.9755, 0.9811, 0.8094], ["N", 0.415, 0.3957, 0.9695], ["O", 0.8397, 0.0826, 0.9083], ["O", 0.4504, 0.2301, 0.8378], ["O", 0.9793, 0.9868, 0.5073], ["O", 0.3366, 0.8158, 0.7627], ["Ge", 0.0658, 0.8653, 0.8029], ["O", 0.424, 0.803, 0.8453], ["Hf", 0.136, 0.3848, 0.7794], ["Ge", 0.1969, 0.6529, 0.9256], ["N", 0.06, 0.9757, 0.9046], ["Hf", 0.3752, 0.1618, 0.5342], ["Ge", 0.7805, 0.7301, 0.7328], ["N", 0.3038, 0.4663, 0.5502], ["O", 0.7872, 0.7142, 0.9652], ["O", 0.5877, 0.1685, 0.6419], ["O", 0.0333, 0.7679, 0.5296], ["O", 0.1567, 0.3305, 0.6178], ["N", 0.0824, 0.838, 0.7509], ["Ge", 0.8358, 0.5777, 0.6616], ["Hf", 0.375, 0.8852, 0.5217], ["O", 0.784, 0.2385, 0.5994], ["O", 0.069, 0.2067, 0.7708], ["O", 0.0469, 0.3966, 0.5573], ["O", 0.2677, 0.2156, 0.905], ["Ge", 0.3605, 0.7359, 0.8056], ["O", 0.984, 0.0565, 0.7252], ["O", 0.9025, 0.7691, 0.6038], ["O", 0.2798, 0.998, 0.9577], ["Ge", 0.9719, 0.9056, 0.7175], ["O", 0.6267, 0.4108, 0.5875], ["Hf", 0.9487, 0.3085, 0.5967], ["Ge", 0.7754, 0.7355, 0.5809], ["Ge", 0.9211, 0.8471, 0.5104], ["O", 0.4273, 0.4851, 0.4872], ["O", 0.3675, 0.1666, 0.5954], ["N", 0.646, 0.623, 0.4719], ["Ge", 0.1896, 0.3706, 0.5649], ["O", 0.7899, 0.5741, 0.8312], ["Ge", 0.9668, 0.1263, 0.799], ["Hf", 0.6837, 0.2633, 0.552], ["O", 0.4584, 0.9417, 0.5707], ["O", 0.8615, 0.6285, 0.7585], ["O", 0.2171, 0.7905, 0.9088], ["N", 0.819, 0.3802, 0.7776], ["O", 0.7792, 0.6013, 0.5527], ["Ge", 0.7214, 0.4585, 0.8108], ["O", 0.8315, 0.0256, 0.6398], ["O", 0.1867, 0.9051, 0.8323], ["O", 0.6371, 0.7214, 0.7485], ["Ge", 0.4156, 0.9774, 0.9383], ["O", 0.0597, 0.5082, 0.8117], ["Ge", 0.8797, 0.4853, 0.7422], ["Ge", 0.2201, 0.7985, 0.7311], ["O", 0.3992, 0.046, 0.6672], ["Ge", 0.7539, 0.4897, 0.5892], ["Hf", 0.3369, 0.3169, 0.8651], ["O", 0.8885, 0.8488, 0.4592], ["Ge", 0.3144, 0.5322, 0.7182], ["O", 0.5903, 0.9275, 0.8887], ["O", 0.4786, 0.8504, 0.9542], ["O", 0.8446, 0.8636, 0.7419], ["N", 0.6767, 0.0473, 0.5475], ["O", 0.5693, 0.6514, 0.9634], ["O", 0.7063, 0.957, 0.9518], ["O", 0.5073, 0.0926, 0.9486], ["O", 0.455, 0.5763, 0.7167], ["Hf", 0.9947, 0.0498, 0.6289], ["O", 0.1144, 0.4228, 0.9522], ["O", 0.2603, 0.8616, 0.6867], ["Hf", 0.7585, 0.167, 0.6529], ["O", 0.3169, 0.6042, 0.949], ["O", 0.9995, 0.1535, 0.5758], ["O", 0.3965, 0.6952, 0.5026], ["O", 0.1557, 0.2769, 0.7057], ["O", 0.6555, 0.8152, 0.5945], ["Hf", 0.4958, 0.4378, 0.5429], ["Ge", 0.6356, 0.0754, 0.4975], ["O", 0.6161, 0.2212, 0.7767], ["Ge", 0.44, 0.1676, 0.6393], ["O", 0.8912, 0.6076, 0.4766], ["O", 0.3728, 0.2845, 0.665], ["O", 0.6458, 0.2461, 0.9293], ["O", 0.2661, 0.0227, 0.5269], ["O", 0.8654, 0.4511, 0.6236], ["Ge", 0.1099, 0.1401, 0.72], ["Ge", 0.565, 0.1558, 0.8192], ["O", 0.7349, 0.6119, 0.6222], ["O", 0.6179, 0.487, 0.7743], ["O", 0.6561, 0.3817, 0.8499], ["O", 0.4159, 0.4551, 0.8843], ["Ge", 0.113, 0.6197, 0.8382], ["O", 0.6321, 0.409, 0.5084], ["O", 0.9232, 0.9253, 0.9735], ["Hf", 0.6585, 0.7902, 0.9341], ["N", 0.025, 0.755, 0.8452], ["Ge", 0.5504, 0.6826, 0.5096], ["Ge", 0.1213, 0.8605, 0.8773], ["O", 0.5428, 0.5996, 0.552], ["O", 0.9872, 0.1924, 0.8459], ["O", 0.0177, 0.2103, 0.9291]]}, "definitions": "The barrier for holes is the channel's valence edge less the insulator's, and that for electrons is the insulator's conduction edge less the channel's. By our own rule, the glass's valence edge passes over one filled level for every 20 anions, which in oxides usually puts it 0.2 to 0.7 eV under the highest, and with nitrogen can put it further. Its conduction edge passes over up to as many empty levels that are spread over fewer than ten atoms.", "run_times": ["r²SCAN and HSE06 on the channel's crystal in our DFT code (8 atoms): 28 s on 16 vCPUs (AMD EPYC).", "melt, quench and vibrations of the glass with PET-MAD, 6 runs (116 atoms): 2,108 to 3,482 s each on 4 vCPUs (AMD EPYC).", "r²SCAN relaxation of the glass in our DFT code, 6 runs (116 atoms): 373 to 1,327 s each on 16 vCPUs (AMD EPYC, Intel Xeon).", "levels of the glass in our DFT code, once with HSE06 and twice with dielectric-dependent PBE0, 6 runs (116 atoms): 605 to 1,160 s each on 16 vCPUs (AMD EPYC, Intel Xeon).", "melt and quench of the insulator on the channel with PET-MAD, 10 runs (253 atoms): 965 to 2,109 s each on 16 vCPUs (AMD EPYC).", "r²SCAN relaxation of the stack in our DFT code, 10 runs (253 atoms): 334 to 861 s each on 16 vCPUs (AMD EPYC, Intel Xeon)."]}